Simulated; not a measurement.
{"series": "Ions by the loss of NMe3 from InHₙ(NMe3), in the gas", "what_changes": "the number of H ligands, n", "about": "These values are gathered from the members' own records, and the series may have further members that aren't given here. A pair of members is compared in the methods that have both. The methods disagree on it if two put it in opposite orders, each by more than any stated margin, and it's otherwise too close to tell if one is within that margin. Signs are counted likewise. A percentage is null where the mean size is within the margin. Agreement between methods doesn't show that they're right.", "quantities": [{"quantity": "the threshold at 0 K of dissociative ionisation, in eV", "methods_and_checks": ["A threshold is the least energy that an electron has to bring for the parts at rest, with no barrier or resonance calculated, and a negative one means that the step gives out energy. Single points in PySCF, in a triple-zeta basis with diffuse functions (quadruple zeta for CCSD(T)), on ωB97X-D3(BJ) structures, with a shared spin–orbit shift and, unless the value is vertical, zero-point energy. A member may never have been made. Each ion has the lowest form that any start reached. Other isomers weren't searched for, and may lie lower. The check that follows covers only the members that are marked as within it. On 16 measured thresholds of dissociative ionisation (of halomethanes, three hydrides and three carbonyls), ωB97M-V is off by a mean of 0.25 eV (2.1%), which passes the limit of 3% that was set beforehand, as do its trends."], "members": [{"member": "e⁻ + In(NMe3) → In⁺ + NMe3 + 2 e⁻", "ωB97M-V": 6.1, "PBE0-D3(BJ)": 6.24, "r²SCAN-D4": 6.35, "B2GP-PLYP-D3(BJ)": 6.19, "CCSD(T)": 6.14}, {"member": "e⁻ + InH(NMe3) → InH⁺ + NMe3 + 2 e⁻", "ωB97M-V": 8.54, "PBE0-D3(BJ)": 8.45, "r²SCAN-D4": 8.45, "B2GP-PLYP-D3(BJ)": 8.55, "CCSD(T)": 8.59}, {"member": "e⁻ + InH2(NMe3) → InH2⁺ + NMe3 + 2 e⁻", "ωB97M-V": 7.43, "PBE0-D3(BJ)": 7.45, "r²SCAN-D4": 7.59, "B2GP-PLYP-D3(BJ)": 7.48, "CCSD(T)": 7.52}, {"member": "e⁻ + InH3(NMe3) → InH3⁺ (as loosely held pieces) + NMe3 + 2 e⁻", "note": "InH3⁺ has 1 stretched or broken In–H bond (2.45 Å). Without the long bond, its pieces are InH2 (Hirshfeld charge +0.85) and H (Hirshfeld charge +0.15). So this value isn't comparable with an intact ion's.", "ωB97M-V": 10.57, "PBE0-D3(BJ)": 10.35, "r²SCAN-D4": 10.43, "B2GP-PLYP-D3(BJ)": 10.47, "CCSD(T)": 10.62}], "agreement": {"margin": 0.05, "all methods": {"on_each_member's_sign": {"agree": 4, "disagree": 0}, "on_each_pair's_order": {"agree": 6, "disagree": 0}}, "PBE0-D3(BJ) against ωB97M-V": {"on_each_member's_sign": {"agree": 4, "disagree": 0}, "on_each_pair's_order": {"agree": 6, "disagree": 0}, "mean_difference": -0.0375, "mean_absolute_difference_as_percent_of_the_mean_size": 1.4, "mean_absolute_difference_in_changes_between_members_as_percent_of_their_mean_size": 8.2}, "r²SCAN-D4 against ωB97M-V": {"on_each_member's_sign": {"agree": 4, "disagree": 0}, "on_each_pair's_order": {"agree": 6, "disagree": 0}, "mean_difference": 0.045, "mean_absolute_difference_as_percent_of_the_mean_size": 2.0, "mean_absolute_difference_in_changes_between_members_as_percent_of_their_mean_size": 9.8}, "B2GP-PLYP-D3(BJ) against ωB97M-V": {"on_each_member's_sign": {"agree": 4, "disagree": 0}, "on_each_pair's_order": {"agree": 6, "disagree": 0}, "mean_difference": 0.0125, "mean_absolute_difference_as_percent_of_the_mean_size": 0.8, "mean_absolute_difference_in_changes_between_members_as_percent_of_their_mean_size": 4.2}, "CCSD(T) against ωB97M-V": {"on_each_member's_sign": {"agree": 4, "disagree": 0}, "on_each_pair's_order": {"agree": 6, "disagree": 0}, "mean_difference": 0.0575, "mean_absolute_difference_as_percent_of_the_mean_size": 0.7, "mean_absolute_difference_in_changes_between_members_as_percent_of_their_mean_size": 1.0}}}, {"quantity": "the threshold at 0 K of dissociative attachment, with the electron on what remains, in eV", "methods_and_checks": ["A threshold is the least energy that an electron has to bring for the parts at rest, with no barrier or resonance calculated, and a negative one means that the step gives out energy. Single points in PySCF, in a triple-zeta basis with diffuse functions (quadruple zeta for CCSD(T)), on ωB97X-D3(BJ) structures, with a shared spin–orbit shift and, unless the value is vertical, zero-point energy. A member may never have been made. Each ion has the lowest form that any start reached. Other isomers weren't searched for, and may lie lower. Thresholds of attachment aren't checked against measurements."], "members": [{"member": "e⁻ + In(NMe3) → In⁻ + NMe3", "note": "One determinant may give only part of the spin–orbit lowering of the free In⁻, so thresholds that produce it may be too high.", "ωB97M-V": 0.1, "PBE0-D3(BJ)": 0.04, "r²SCAN-D4": -0.01, "B2GP-PLYP-D3(BJ)": 0.23, "CCSD(T)": 0.09}, {"member": "e⁻ + InH(NMe3) → InH⁻ + NMe3", "ωB97M-V": 0.26, "PBE0-D3(BJ)": 0.16, "r²SCAN-D4": 0.12, "B2GP-PLYP-D3(BJ)": 0.36, "CCSD(T)": 0.27}, {"member": "e⁻ + InH2(NMe3) → InH2⁻ + NMe3", "ωB97M-V": -0.59, "PBE0-D3(BJ)": -0.57, "r²SCAN-D4": -0.51, "B2GP-PLYP-D3(BJ)": -0.49, "CCSD(T)": -0.57}, {"member": "e⁻ + InH3(NMe3) → InH3⁻ + NMe3", "ωB97M-V": 0.41, "PBE0-D3(BJ)": 0.3, "r²SCAN-D4": 0.27, "B2GP-PLYP-D3(BJ)": 0.52, "CCSD(T)": 0.44}], "agreement": {"margin": 0.05, "all methods": {"on_each_member's_sign": {"agree": 3, "disagree": 0, "too_close_to_tell": 1}, "on_each_pair's_order": {"agree": 6, "disagree": 0}}, "PBE0-D3(BJ) against ωB97M-V": {"on_each_member's_sign": {"agree": 3, "disagree": 0, "too_close_to_tell": 1}, "on_each_pair's_order": {"agree": 6, "disagree": 0}, "mean_difference": -0.0625, "mean_absolute_difference_as_percent_of_the_mean_size": 21.3, "mean_absolute_difference_in_changes_between_members_as_percent_of_their_mean_size": 13.6}, "r²SCAN-D4 against ωB97M-V": {"on_each_member's_sign": {"agree": 3, "disagree": 0, "too_close_to_tell": 1}, "on_each_pair's_order": {"agree": 6, "disagree": 0}, "mean_difference": -0.0775, "mean_absolute_difference_as_percent_of_the_mean_size": 34.6, "mean_absolute_difference_in_changes_between_members_as_percent_of_their_mean_size": 21.8}, "B2GP-PLYP-D3(BJ) against ωB97M-V": {"on_each_member's_sign": {"agree": 4, "disagree": 0}, "on_each_pair's_order": {"agree": 6, "disagree": 0}, "mean_difference": 0.11, "mean_absolute_difference_as_percent_of_the_mean_size": 32.4, "mean_absolute_difference_in_changes_between_members_as_percent_of_their_mean_size": 3.2}, "CCSD(T) against ωB97M-V": {"on_each_member's_sign": {"agree": 4, "disagree": 0}, "on_each_pair's_order": {"agree": 6, "disagree": 0}, "mean_difference": 0.0125, "mean_absolute_difference_as_percent_of_the_mean_size": 5.1, "mean_absolute_difference_in_changes_between_members_as_percent_of_their_mean_size": 4.1}}}]}